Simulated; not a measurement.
{"formula": "V2Mo4Ga3C3", "space_group": "C2/c", "property": "Bader charges", "method": {"name": "r²SCAN, with Bader's analysis of the density", "program": "our DFT code", "known_error": "In our tests on over 100 crystals, our DFT code's and VASP's mean charges of an element differed by 0.01 e in the median, and by about 0.3 e at most, in perchlorates, where our DFT code's match a calculation with all the electrons."}, "notes": ["A Bader charge is not an oxidation state: in a salt it's usually smaller, and in an alloy it also counts how the atoms share the space.", "Our own script averages the atoms' charges, and gives any maximum of the density on a bond between two like atoms of a non-metal or metalloid to those atoms.", "Electrons between the atoms, as in an electride, count as an atom's unless the density has a maximum there."], "structure": {"cell": {"a": 9.049, "b": 5.228, "c": 13.259, "beta": 103.11}, "sites": [["V", "8f", 0.057, 0.085, 0.9153], ["Mo", "8f", 0.1136, 0.421, 0.0901], ["Mo", "8f", 0.2178, 0.4147, 0.4097], ["Ga", "4e", 0, 0.5973, 0.25], ["Ga", "8f", 0.1599, 0.0768, 0.2492], ["C", "4c", 0.25, 0.25, 0], ["C", "8f", 0.0792, 0.2379, 0.5]], "relaxed_in": "r²SCAN", "starting_structure": "a calculated one from the Open Quantum Materials Database"}, "values": {"mean_charges_e": {"V": 1.23, "Mo": 0.83, "Ga": -0.37, "C": -1.56}, "mean_basin_volumes_Å3": {"V": 9.3, "Mo": 13.9, "Ga": 16.6, "C": 9.6}}, "ground_state": {"method": "r²SCAN", "program": "our DFT code", "energy_above_hull_meV_per_atom": 40, "magnetic_order": "none"}, "run_times": {"this_property": ["Our DFT code, r²SCAN single point with Bader charges (24 atoms, 297 k-points): 54 s on 16 vCPUs (AMD EPYC)."]}}